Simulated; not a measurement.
{"material": "amorphous Ga₂O₃", "defect": "F in place of O", "method": "These results are calculated by density functional theory, in the hybrid HSE06 unless a key names another functional. The film is modelled by 6 periodic cells, with no surface, which were chosen from 8 for a low energy and a wide gap. First the learned potential PET-MAD-S 1.6 quenched them from the melt at about 50 K/ps, with springs to keep hot anions from pairing. r²SCAN then aged each by keeping whichever of over 100 local disturbances lowered it, and r²SCAN+rVV10 relaxed it to zero stress. Plain r²SCAN then relaxed its atoms once more. Each site is a random O atom of a cell. The film only relaxes about the defect, and isn't melted or annealed with it, so an impurity that was there during growth may be bonded otherwise. Our plane-wave PAW DFT code relaxed each charge at fixed volume and spin, first in r²SCAN (500 eV) from distorted starts and from the neighbouring charges' structures, and then in HSE06 (450 eV) from the best of those, at the k-point (¼, ¼, ¼), with Γ too for the band edges. Spin–orbit coupling and zero-point motion are left out. Charged cells have Kumagai and Oba's correction, and vertical levels that of Gake et al., both in our own code, with the film's dielectric constants from perturbation theory in r²SCAN, at Γ in one to three of its cells.", "known_error": "In our tests, mostly on vacancies, H and main-group guests in oxides and nitrides, a site's thermodynamic level in HSE06 moved by 0.05 eV in VASP at the same structures (root mean square), by 0.2 in a cell four times as large, and by 0.2 with 60% more starts, which moved a mean of six sites by 0.1. Most hardly moved, and a few by 1 eV or more. Those starts moved HSE06's vertical levels by 0.4 eV, and formation energies in both HSE06 and r²SCAN by 0.2, apart from two sites in Si₃N₄. Where we compared them, HSE06's gaps of such cells lay from about 1.5 eV under measured ones (SiO₂ and AlN) to about 1 over (Nb₂O₅), so whether a level near an edge is in a real film's gap isn't settled.", "check_against_measurements": "In HSE06, eleven vertical levels in amorphous oxides were 0.9 eV from measured absorption, photoemission and detrapping energies (root mean square), which misses our bar of 0.6, though an absorption also has the attraction that these leave out. The error in a change was 1.2 eV, against 2.1 for predicting none. HSE06's thermodynamic levels in two silicate glasses failed against redox potentials in melts: under 80% of pairs were in order, and changes were worse than predicting none. A melt compensates each charge and these cells don't, and the errors follow the defect's charge, by about 1 eV for each unit.", "definitions": "A level is the Fermi level at which two relaxed charges are equal in energy, whatever barrier lies between them. A vertical level keeps the atoms of its first charge, and has no attraction between electron and hole. Each method's edges are its own highest filled and lowest empty levels of the same cell with nothing added. They can be tail states, and they and the film's own traps can lie on the miscoordinated atoms that a fast quench leaves. U is the level at which a charge gains an electron less that at which it loses one. It is given only at sites where every carrier is on or beside the defect, so its mean needn't be the difference of the mean levels. A carrier counts as spread if under about half of it lies in a sphere of 15 atoms' volume. So small a cell can't hold a shallow, hydrogen-like state. A state with no unpaired electron is spin-restricted. Each method has its own state of each charge, which is the lowest that it found, except that one with a spread carrier has to be 0.7 eV lower to count, and one with a carrier trapped elsewhere 0.5 eV. Charges that weren't tried can be lower, as the film itself can trap further carriers. A bond is any contact within 0.45 Å of the covalent radii's sum that no third atom bridges at over 80°. Formation energies have the Fermi level at the method's own valence edge, and exchange atoms with F₂ molecules and O₂ molecules. They leave out what the glass itself gained, where undoing the defect shows a gain. An atom's spin or share is that in its Voronoi cell.", "charges_tried": ["+1", "0", "−1"], "site": "3 of 6", "place_angstrom": [0.64, 2.98, 2.08], "bonds_of_the_O_that_was_there_in_r2scan": "Ga at 1.82, Ga at 1.85, Ga at 1.94 Å", "the_host_cells_atoms_by_number_of_bonds_in_r2scan": {"Ga": {"4": 22, "5": 18, "6": 2}, "O": {"2": 3, "3": 56, "4": 4}}, "structure_before_relaxing_made_from_the_r2scan_host": {"lattice_angstrom": [[10.806, -0.07, -0.035], [-0.07, 10.583, -0.112], [-0.035, -0.112, 10.745]], "positions_angstrom": {"Ga1": [9.25, 9.66, 7.67], "Ga2": [9.23, 6.94, 7.1], "Ga3": [9.33, 4.71, 9.43], "Ga4": [7.07, 9.95, 10.01], "Ga5": [5.19, 6.93, 9.35], "Ga6": [2.98, 9.05, 2.95], "Ga7": [3.52, 6.32, 3.69], "Ga8": [4.7, 2.98, 5.58], "Ga9": [5.3, 7.41, 1.64], "Ga10": [4.58, 8.32, 5.96], "Ga11": [6.98, 2.64, 0.25], "Ga12": [6.96, 1.22, 7.16], "Ga13": [1.47, 4.55, 2.58], "Ga14": [0.19, 9.32, 2.29], "Ga15": [6.44, 6.15, 4.71], "Ga16": [2.56, 6.43, 0.53], "Ga17": [10.35, 1.29, 6.19], "Ga18": [8.07, 5.56, 0.99], "Ga19": [10.37, 1.89, 3.12], "Ga20": [6.03, 4.12, 8.46], "Ga21": [1.74, 10.31, -0.12], "Ga22": [2.32, 7.9, 8.3], "Ga23": [1.24, 3.4, 8.19], "Ga24": [3.61, 5.46, 6.91], "Ga25": [7.68, 8.98, 5.11], "Ga26": [8.5, 3.92, 6.48], "Ga27": [1.06, 5.81, 5.72], "Ga28": [9.66, 6.29, 3.71], "Ga29": [7.96, 0.65, 2.39], "Ga30": [4.7, 3.48, 2.39], "Ga31": [4.65, 10.1, 8.8], "Ga32": [5.39, 0.29, 4.36], "Ga33": [8.11, 8.37, 2.28], "Ga34": [7.47, 3.68, 3.42], "Ga35": [2.36, 1.11, 4.75], "Ga36": [1.15, 9.05, 5.66], "Ga37": [2.24, 0.47, 7.78], "Ga38": [9.81, 0.41, 0.25], "Ga39": [1.0, 3.13, 0.18], "Ga40": [4.85, 0.37, 1.41], "Ga41": [10.54, 7.56, 10.1], "Ga42": [3.93, 2.06, 10.05], "O43": [7.3, 3.02, 7.6], "O44": [4.03, 2.16, 1.29], "O45": [7.8, 7.31, 4.15], "O46": [8.97, 5.25, 7.72], "O47": [2.43, 10.4, 5.97], "O48": [5.88, 9.41, 5.22], "O49": [7.6, 4.71, 5.08], "O50": [1.52, 7.55, 6.65], "O51": [6.42, -0.01, 8.35], "O52": [4.71, 4.01, 7.12], "O53": [0.65, 1.14, 10.65], "O54": [6.47, 5.82, 8.82], "O55": [2.88, 5.59, 5.24], "O56": [3.67, 0.01, 10.57], "O57": [6.49, 3.72, 1.75], "O58": [2.41, 3.07, 9.69], "O59": [0.94, 1.73, 7.51], "O60": [1.57, 7.26, 9.98], "O61": [0.52, 1.32, 4.57], "O62": [8.13, 8.39, 6.76], "O63": [10.63, 9.95, 6.46], "O64": [3.3, 4.61, 2.74], "O65": [6.13, 0.89, 2.8], "O66": [9.85, 7.72, 2.46], "O67": [3.65, 0.28, 3.68], "O68": [5.66, 8.67, 9.78], "O69": [8.1, 9.8, 3.56], "O70": [9.49, 6.14, 10.61], "O71": [8.54, 1.73, 0.84], "O72": [4.73, 9.13, 1.98], "O73": [5.32, 6.62, 6.1], "O74": [4.41, 6.54, 0.26], "O75": [7.93, 4.1, 10.45], "O76": [6.15, 0.88, 0.12], "O77": [3.61, 6.48, 8.43], "O78": [10.01, 7.96, 8.4], "O79": [10.68, 3.52, 9.43], "O80": [7.88, 9.71, 0.99], "O81": [1.64, 4.89, 7.27], "O82": [8.57, 0.55, 6.6], "O83": [5.33, 6.34, 3.2], "O84": [2.98, 2.71, 5.21], "O85": [10.66, 9.24, 0.26], "O86": [1.43, 5.0, 0.78], "O87": [1.9, 9.82, 1.63], "O88": [10.09, 0.29, 2.22], "O89": [3.86, 1.15, 8.33], "O90": [1.13, 9.03, 3.87], "O91": [0.55, 5.44, 3.86], "O92": [7.11, 7.12, 1.27], "O93": [5.56, 3.56, 4.05], "O94": [5.72, 1.45, 5.79], "O95": [3.53, 8.1, 4.49], "O96": [8.68, 5.05, 2.66], "O97": [2.68, 7.2, 2.23], "O98": [8.57, 2.17, 3.53], "O99": [9.99, 3.09, 6.06], "O100": [3.92, 8.87, 7.59], "O101": [8.78, 10.36, 9.31], "O102": [1.69, 9.66, 8.81], "O103": [5.48, 3.07, 9.85], "O104": [10.1, 6.5, 5.55], "F105": [0.64, 2.98, 2.08]}}, "gap_in_hse06_ev": 3.79, "gap_in_r2scan_ev": 2.62, "levels": [{"charges": "+1/0", "above_valence_edge_in_hse06_ev": 4.19, "below_conduction_edge_in_hse06_ev": -0.4, "above_valence_edge_in_r2scan_ev": 3.19, "notes_on_hse06": ["Here it lies above the conduction edge, so charge 0 is at best metastable.", "Here the spin changes on the atoms beside the F, and hardly on the F itself."]}, {"charges": "0/−1", "above_valence_edge_in_hse06_ev": 2.72, "below_conduction_edge_in_hse06_ev": 1.07, "above_valence_edge_in_r2scan_ev": 1.84, "notes_on_hse06": ["Here the spin changes on the atoms beside the F, and hardly on the F itself."]}, {"charges": "+1/−1", "above_valence_edge_in_hse06_ev": 3.45, "below_conduction_edge_in_hse06_ev": 0.34, "above_valence_edge_in_r2scan_ev": 2.52}], "vertical_levels": [{"from_charge": "0", "to_charge": "+1", "above_valence_edge_in_hse06_ev": 1.8, "below_conduction_edge_in_hse06_ev": 1.99}, {"from_charge": "−1", "to_charge": "0", "above_valence_edge_in_hse06_ev": 0.99, "below_conduction_edge_in_hse06_ev": 2.8}], "u_by_charge_in_hse06_ev": {"0": -1.47}, "states_in_hse06": [{"charge": "+1", "unpaired_electrons": 0, "lowest_of_the_charges_tried_at_fermi_levels": "below 3.45 eV", "formation_energy_in_hse06_ev": -2.88, "formation_energy_in_r2scan_ev": -2.02, "correction_included_in_hse06_ev": 0.15, "bonds_of_the_added_F": "Ga at 1.85, Ga at 1.92 Å", "unpaired_electrons_tried_in_either_method": [0], "starts": {"HSE06": 1, "r²SCAN": 8}, "largest_force_ev_per_angstrom": 0.018, "relaxed_positions_of_atoms_that_moved_over_0.15_angstrom": {"Ga17": [10.27, 1.12, 6.22], "Ga19": [10.26, 1.78, 3.24], "Ga23": [0.56, 3.4, 7.63], "Ga24": [3.31, 5.21, 7.08], "Ga27": [1.07, 5.96, 5.64], "Ga39": [1.18, 3.21, -0.22], "O53": [0.71, 1.26, 10.76], "O58": [2.6, 3.09, 9.51], "O59": [0.81, 1.61, 7.57], "O63": [10.49, 9.84, 6.4], "O73": [5.52, 6.66, 6.08], "O79": [10.63, 3.58, 9.28], "O81": [1.42, 4.89, 7.17], "O97": [2.6, 7.04, 2.27], "O99": [9.97, 3.04, 6.33], "F105": [0.59, 3.01, 2.38]}}, {"charge": "0", "unpaired_electrons": 1, "carriers": "on or beside the defect", "formation_energy_in_hse06_ev": 1.31, "formation_energy_in_r2scan_ev": 1.18, "bonds_of_the_added_F": "Ga at 1.87, Ga at 2.18 Å", "atoms_with_most_spin": [{"atom": "Ga19", "spin": 0.45, "from_the_added_atom_angstrom": 2.2, "bonds": "O at 1.87, O at 1.90, O at 1.94, F at 2.18 Å"}, {"atom": "F105", "spin": 0.12}], "unpaired_electrons_tried_in_either_method": [1], "starts": {"HSE06": 1, "r²SCAN": 17}, "largest_force_ev_per_angstrom": 0.032, "relaxed_positions_of_atoms_that_moved_over_0.15_angstrom": {"Ga13": [1.53, 4.32, 2.66], "Ga17": [10.27, 1.12, 6.16], "Ga23": [0.56, 3.39, 7.62], "Ga24": [3.32, 5.22, 7.06], "Ga27": [1.09, 5.94, 5.61], "Ga39": [1.16, 3.21, -0.22], "O53": [0.67, 1.27, 10.72], "O58": [2.6, 3.12, 9.54], "O59": [0.8, 1.6, 7.55], "O63": [10.5, 9.84, 6.4], "O73": [5.53, 6.68, 6.08], "O79": [10.64, 3.62, 9.26], "O81": [1.44, 4.87, 7.14], "O86": [1.38, 4.77, 0.86], "O99": [9.97, 3.05, 6.31], "F105": [1.65, 2.46, 2.59]}}, {"charge": "−1", "unpaired_electrons": 0, "carriers": "on or beside the defect", "lowest_of_the_charges_tried_at_fermi_levels": "above 3.45 eV", "formation_energy_in_hse06_ev": 4.03, "formation_energy_in_r2scan_ev": 3.02, "correction_included_in_hse06_ev": 0.14, "bonds_of_the_added_F": "Ga at 1.93, Ga at 2.12 Å", "shortest_new_or_shortened_unbridged_contacts_between_the_films_cations": ["Ga13–Ga19 at 2.51 Å"], "unpaired_electrons_tried_in_either_method": [0, 2], "starts": {"HSE06": 1, "r²SCAN": 27}, "largest_force_ev_per_angstrom": 0.047, "relaxed_positions_of_atoms_that_moved_over_0.15_angstrom": {"Ga13": [1.31, 4.08, 2.67], "Ga16": [2.47, 6.28, 0.6], "Ga17": [10.27, 1.11, 6.12], "Ga19": [10.47, 2.17, 3.07], "Ga23": [0.55, 3.37, 7.58], "Ga24": [3.3, 5.17, 7.09], "Ga27": [1.1, 5.95, 5.6], "Ga28": [9.77, 6.3, 3.59], "Ga35": [2.32, 1.22, 4.64], "Ga39": [1.16, 3.22, -0.26], "O44": [4.18, 2.15, 1.23], "O53": [0.71, 1.28, 10.73], "O58": [2.61, 3.11, 9.5], "O59": [0.76, 1.58, 7.58], "O63": [10.49, 9.81, 6.36], "O73": [5.57, 6.7, 6.1], "O79": [10.62, 3.6, 9.24], "O81": [1.42, 4.88, 7.17], "O84": [2.92, 2.58, 5.68], "O86": [1.35, 4.74, 0.84], "O88": [10.16, 0.43, 2.23], "O91": [0.68, 5.53, 3.77], "O93": [5.45, 3.45, 4.06], "O99": [9.98, 3.07, 6.27], "F105": [2.25, 2.22, 3.0]}}]}